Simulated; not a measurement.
{"formula": "RhPdCu", "space_group": "P4/nmm", "property": "orbital make-up of the electronic states", "method": {"name": "r²SCAN, with Löwdin's projections of the states", "program": "our DFT code", "known_error": "In our tests on 61 crystals, our DFT code and VASP agreed within 0.05 eV on a centre and 1 point on a share nine times in ten, but another choice of orbitals often changes a share by 10 to 60% of itself, and typically moves a centre by 0.1 eV, or by 0.3 for an early metal's d and 0.7 for a metal's p."}, "notes": ["Our DFT code projects the states on free atoms' orbitals, made orthogonal by Löwdin's method, and our own script averages over energy, so counts and shares are approximate.", "A shell's centre is the mean energy of the middle 80% of its filled states, over all its element's atoms, and its marks are the means around their 10% and 90% points. Its count includes its share of the bonds, so a formally empty shell has one too.", "Energies are from the Fermi level, and states are counted down to −12 eV. A shell may have gaps between its marks, so its centre is a mean and needn't be a level. Weight in a distant band can pull a mark far out, and the centre too.", "Densities of states are of both spins, and are converged to about 5%, except beside narrow peaks and in dips. Those at the Fermi level are averaged over about 0.1 eV, so beside a steep edge they take in its tail.", "The rest of the states lies in shells that aren't named, such as most elements' outer s, or in no orbital, as between the atoms. Most metals' empty p shells aren't projected on, so their neighbours' counts and shares take in part of that weight."], "values": {"filled_shells": {"Rh 4d": {"electrons_per_atom": 8.2, "centre_eV": -2.91, "lower_mark_eV": -5.3, "upper_mark_eV": -0.5}, "Pd 4d": {"electrons_per_atom": 9.4, "centre_eV": -2.56, "lower_mark_eV": -4.7, "upper_mark_eV": -0.6}, "Cu 3d": {"electrons_per_atom": 9.7, "centre_eV": -2.45, "lower_mark_eV": -4.1, "upper_mark_eV": -1.0}}, "states_at_the_fermi_level_per_eV_per_atom": 1.06, "mean_states_per_eV_per_atom_in_ranges_from_the_fermi_level": {"−1.5 to 0 eV": 1.59, "−0.3 to 0 eV": 1.26, "0 to 0.3 eV": 0.9, "0 to 1.5 eV": 0.52}, "shares_at_the_fermi_level_percent": {"Rh 4d": 53, "Pd 4d": 26, "Cu 3d": 13, "the rest": 8}, "states_at_the_fermi_level_per_eV_per_atom_of_its_element": {"Rh 4d": 1.7, "Pd 4d": 0.83, "Cu 3d": 0.4}}, "structure": {"origin_choice": 2, "cell": {"a": 2.711, "c": 10.984}, "sites": [["Rh", "2c", 0.25, 0.25, 0.0819], ["Pd", "2c", 0.25, 0.25, 0.4071], ["Cu", "2c", 0.25, 0.25, 0.7552]], "relaxed_in": "r²SCAN", "starting_structure": "a calculated one from the Alexandria database"}, "ground_state": {"method": "r²SCAN", "program": "our DFT code", "energy_above_hull_meV_per_atom": 77, "magnetic_order": "none"}, "notes_on_the_results": {"notes": ["Within 1.5 eV of the Fermi level the density of states, per eV and atom and averaged over about 0.1 eV, is highest (1.90) at the lower end of that range. Within 1.5 eV of the Fermi level it is lowest (0.26) at the upper end of that range."]}, "run_times": {"this_property": ["Our DFT code, r²SCAN single point with density of states (6 atoms, 676 k-points, 3,456-point k-mesh for the density of states): 51 s on 4 vCPUs (Intel Xeon)."]}}